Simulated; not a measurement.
{"formula": "SrEu2NpO6", "space_group": "C2/m", "property": "electric field gradients and quadrupole couplings", "method": {"name": "r²SCAN+U (U = 1 eV on Np)", "program": "dft", "known_error": "In our tests on 74 crystals, none a known magnet or with a U, 83 quadrupole couplings lay typically 10% from the measured ones, but small ones can be far off, and in four salts with nearly degenerate d orbitals Fe's Mössbauer splittings were mostly 1.6 to 3 times too large."}, "notes": ["The gradients are for atoms at rest. Vzz is the tensor's principal value of largest size. A coupling is the size of eQVzz/h, for the isotope's tabulated quadrupole moment Q (Stone, IAEA, INDC(NDS)-0833, 2021). A site's number counts its element's sites in the structure's order.", "Spin–orbit coupling is left out, which can move the gradients at and beside Eu and Np. In our tests it moved some heavy elements' by next to nothing, and Bi's in Bi₂Se₃ by over half.", "The remaining notes are on the crystal's structure and ground state.", "One compound that might be among its lowest competing phases, Eu₄Np₃O₁₂ (structure by analogy, space group P1, with 19 atoms in its primitive cell), went uncalculated, so the energy above the hull may be too low.", "r²SCAN can make the volume of a compound of divalent Eu 5% too small. It also binds trivalent Eu too weakly, by about 0.6 eV for each Eu atom beyond its usual error, in our test against measurement.", "The ground state's moments on neptunium are the spins alone, without the orbital moments that spin–orbit coupling brings. The real moments on neptunium, and their order, may be quite different, or they may vanish.", "r²SCAN+U can choose the wrong magnetic order, or give one to a crystal that really has none."], "caution": "Some of these results are doubtful; see the notes after them.", "structure": {"cell": {"a": 10.676, "b": 6.049, "c": 5.984, "beta": 123.19}, "sites": [["Sr", "2a", 0, 0, 0], ["Eu", "4i", 0.2499, 0, 0.7067], ["Np", "2d", 0, 0.5, 0.5], ["O", "4i", 0.2849, 0, 0.1336], ["O", "8j", 0.0905, 0.2607, 0.3589]], "relaxed_in": "r²SCAN+U (U = 1 eV on Np)", "starting_structure": "a calculated one from the Open Quantum Materials Database"}, "values": {"sites": {"Sr": {"Vzz_1e21_V_per_m2": 10.7, "asymmetry": 0.73, "isotope": "87Sr", "quadrupole_coupling_size_MHz": 79.0, "highest_NQR_line_MHz": 12.6}, "Eu": {"Vzz_1e21_V_per_m2": null}, "Np": {"Vzz_1e21_V_per_m2": null}, "O1": {"Vzz_1e21_V_per_m2": 1.08, "asymmetry": 0.82, "Vzz_axis": "towards a neighbouring Np", "isotope": "17O", "quadrupole_coupling_size_MHz": 0.668, "highest_NQR_line_MHz": 0.182}, "O2": {"Vzz_1e21_V_per_m2": 1.55, "asymmetry": 0.8, "Vzz_axis": "at 84° to its shortest bond (to Np)", "isotope": "17O", "quadrupole_coupling_size_MHz": 0.96, "highest_NQR_line_MHz": 0.263}}}, "ground_state": {"method": "r²SCAN+U", "program": "dft", "energy_above_hull_meV_per_atom": 96, "magnetic_order": "antiferromagnetic"}, "notes_on_the_results": {"notes": ["In 10²¹ V/m², Vzz comes out as −13.0 (asymmetry 0.85) at Eu. That isn't given as a value, since the f shell isn't half full, and this calculation can't be relied on for which of its orbitals are filled.", "In 10²¹ V/m², Vzz comes out as −26.3 (asymmetry 0.13) at Np. That isn't given as a value, since the f shell may be partly filled, and this calculation can't be relied on for which of its orbitals are filled.", "At O2, a coarser mesh of k-points changes the gradient by 10%.", "By Löwdin's projections, O1's p orbital along the axis of Vzz holds 1.57 electrons, and the two across it 1.64 each on average; O2's p orbital along the axis of Vzz holds 1.62 electrons, and the two across it 1.63 each on average. These counts move charge from anions to cations, so they compare only between sites with like neighbours, and to about 0.03 electron. In our tests an imbalance of under 0.2 electron followed the gradient poorly.", "At Sr, a coarser mesh of k-points may change the gradient by up to a quarter, or by 0.04 × 10²¹ V/m² where it is small.", "The gradients are those of the magnetic state, whose order, uneven filling of the orbitals or slight distortion can give a site a gradient or an asymmetry that the structure's symmetry forbids. Where it makes a site's atoms differ, the largest is given. Vzz runs from +1.50 to +1.55 at O2. An NQR line leaves out the hyperfine field of that order, which would split it.", "Where the asymmetry is near 1, Vzz's sign and axis say little.", "The remaining notes are on the crystal's structure and ground state.", "Its Eu has a moment of about 6 μB, which marks it as trivalent, or nearly so. The real trivalent ion has no moment in its ground state, since its orbital moment, which is left out here, cancels its spin. r²SCAN+U also puts its one empty majority-spin 4f level at or just above the Fermi level, which closes any real gap or makes it far too narrow.", "In its magnetic order, a distortion shifts atoms by up to 0.02 Å, which is averaged out in the structure that is given.", "The electrons with a U may settle in several states, and this is the lowest that a search found in this cell.", "r²SCAN puts europium's filled 4f states too high, which often closes a gap. In that functional the crystal's electrons nearly fill whole bands, so the real one may well be a semiconductor."]}, "run_times": {"this_property": ["r²SCAN+U single point with electric field gradients (20 atoms, 600 k-points, spin-polarised): 14 min on 32 vCPUs (Intel Xeon).", "r²SCAN+U single point with electric field gradients (20 atoms, 288 k-points, spin-polarised): 27 min on 16 vCPUs (Intel Xeon).", "r²SCAN+U single point with electric field gradients, with its SCF unconverged (20 atoms, 288 k-points, spin-polarised): 6.2 min on 16 vCPUs (AMD EPYC).", "r²SCAN+U single point (20 atoms, 288 k-points, spin-polarised): 12 min on 16 vCPUs (Intel Xeon).", "Together these used 20 vCPU-hours."]}}